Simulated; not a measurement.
{"material": "amorphous La₀.₆Ta₀.₄O₁.₉ on GaN", "family": "amorphous insulators on GaN and silicon carbide", "design": {"channel": "GaN", "host": "La", "guest": "Ta", "share": 0.4, "nitrogen": 0}, "what": "one periodic stack of amorphous La₀.₆Ta₀.₄O₁.₉ and GaN(0001), with two interfaces", "formula": "Ga120La20Ta14H18N120O74", "method": "Quenched from the melt with the learned potential PET-MAD, and partly relaxed in r²SCAN with the channel's inner planes held. The barriers use this stack's line-up, HSE06 edges for the channel, and dielectric-dependent PBE0 edges for the vibrating glass. The channel is two mirrored halves, whose backs are capped with hydrogen and face each other across a gap.", "check_against_measurements": {"summary": "Barriers for holes were compared with 18 photoemission values from three groups, mostly of simple oxides on GaN. A change of insulator within one group's values was 0.63 eV off, against 1.03 eV for predicting no change, but among the metal oxides alone it was hardly better than predicting no change. Barriers for electrons failed the same check (1.6 eV off, no better than no change), and oxynitrides, the interface's own dipole and the other properties are unchecked.", "properties": {"barrier for holes": {"bar": "missed, with an error in a change of 0.63 eV, where 0.5 was allowed and predicting no change gives 1.03", "least_change_taken_as_resolved": "0.65 eV"}}, "failed": {"barrier for electrons": "an error in a change of 1.63 eV, against a bar of 0.50 and 1.60 for predicting no change"}}, "known_limit": "Against 12 measured cases on GaN and SiC, ten of this method's conduction edges were within about 0.8 eV, as often high as low. MgO's was about 3 eV too low, and that of an oxide of Al and Ti 1.5 eV too high. So a change in the barrier for electrons between insulators was no better than predicting none.", "caveats": ["By our own rule, a cell is partly crystallised if its cations' strongest Bragg peak is over half a perfect crystal's. Glassy ones have 0.15 to 0.4 of it, and some lie between.", "The hybrid's gaps of these glasses can miss those of real films by about 2 eV either way. Silica's is 9.9 eV against a measured 8.9 (Afanas'ev and Stesmans, 2000), and MgO's barriers on GaN are 2.3 eV for holes and 0.1 for electrons, against a measured 1.2 and 2.8 (Supardan and colleagues, 2019)."], "against_photoemission": "This very pair wasn't compared. In the check's La₂O₃ on GaN, the barrier for holes is 0.97 eV below one group's measured value. This design may miss by another amount.", "quench_ps": 13.8, "partly_crystallised": false, "strongest_bragg_peak_of_the_cations": 0.222, "barriers_ev": {"electrons": 1.889, "holes": 0.831}, "r2scan_gap_at_one_k_point_ev": 2.352, "largest_force_left_ev_angstrom": 0.492, "structure_from_learned_potential": {"lattice_angstrom": [[9.567, 5.524, 0.0], [-9.567, 5.524, 0.0], [0.0, 0.0, 46.05]], "sites_fractional": [["Ga", 0.9988, 0.498, 0.6098], ["Ga", 0.1669, 0.8336, 0.6069], ["Ga", 0.0056, 0.0017, 0.6092], ["Ga", 0.1761, 0.3358, 0.6124], ["Ga", 0.3286, 0.6634, 0.6098], ["Ga", 0.3387, 0.1729, 0.6103], ["Ga", 0.5057, 0.5007, 0.6084], ["Ga", 0.6669, 0.8338, 0.6069], ["Ga", 0.4985, 0.0002, 0.6099], ["Ga", 0.6647, 0.3267, 0.6076], ["Ga", 0.8375, 0.6705, 0.6068], ["Ga", 0.8366, 0.1654, 0.6082], ["N", 0.1643, 0.6647, 0.595], ["N", 0.3343, 0.0026, 0.596], ["N", 0.1701, 0.1691, 0.5961], ["N", 0.3369, 0.502, 0.5961], ["N", 0.4967, 0.8316, 0.5965], ["N", 0.5029, 0.3337, 0.5943], ["N", 0.6687, 0.6682, 0.5943], ["N", 0.8369, 0.9997, 0.5951], ["N", 0.668, 0.1609, 0.5945], ["N", 0.833, 0.4985, 0.5957], ["N", 0.004, 0.8366, 0.594], ["N", 0.0058, 0.334, 0.5972], ["Ga", 0.1663, 0.666, 0.5526], ["Ga", 0.334, 0.0012, 0.553], ["Ga", 0.1674, 0.1674, 0.5534], ["Ga", 0.3333, 0.4999, 0.5534], ["Ga", 0.4989, 0.8331, 0.5531], ["Ga", 0.5, 0.3331, 0.5524], ["Ga", 0.6664, 0.6663, 0.5522], ["Ga", 0.8344, 0.0002, 0.5526], ["Ga", 0.6667, 0.1655, 0.5524], ["Ga", 0.8335, 0.4995, 0.5528], ["Ga", 0.0007, 0.8344, 0.552], ["Ga", 0.0017, 0.3337, 0.5536], ["N", 0.0, 0.5, 0.539], ["N", 0.1667, 0.8333, 0.539], ["N", 0.0, 0.0, 0.539], ["N", 0.1667, 0.3333, 0.539], ["N", 0.3333, 0.6667, 0.539], ["N", 0.3333, 0.1667, 0.539], ["N", 0.5, 0.5, 0.539], ["N", 0.6667, 0.8333, 0.539], ["N", 0.5, 0.0, 0.539], ["N", 0.6667, 0.3333, 0.539], ["N", 0.8333, 0.6667, 0.539], ["N", 0.8333, 0.1667, 0.539], ["Ga", 0.0, 0.5, 0.4965], ["Ga", 0.1667, 0.8333, 0.4965], ["Ga", 0.0, 0.0, 0.4965], ["Ga", 0.1667, 0.3333, 0.4965], ["Ga", 0.3333, 0.6667, 0.4965], ["Ga", 0.3333, 0.1667, 0.4965], ["Ga", 0.5, 0.5, 0.4965], ["Ga", 0.6667, 0.8333, 0.4965], ["Ga", 0.5, 0.0, 0.4965], ["Ga", 0.6667, 0.3333, 0.4965], ["Ga", 0.8333, 0.6667, 0.4965], ["Ga", 0.8333, 0.1667, 0.4965], ["N", 0.1667, 0.6667, 0.4826], ["N", 0.3333, 1.0, 0.4826], ["N", 0.1667, 0.1667, 0.4826], ["N", 0.3333, 0.5, 0.4826], ["N", 0.5, 0.8333, 0.4826], ["N", 0.5, 0.3333, 0.4826], ["N", 0.6667, 0.6667, 0.4826], ["N", 0.8333, 1.0, 0.4826], ["N", 0.6667, 0.1667, 0.4826], ["N", 0.8333, 0.5, 0.4826], ["N", 0.0, 0.8333, 0.4826], ["N", 1.0, 0.3333, 0.4826], ["Ga", 0.1667, 0.6667, 0.4401], ["Ga", 0.3333, 1.0, 0.4401], ["Ga", 0.1667, 0.1667, 0.4401], ["Ga", 0.3333, 0.5, 0.4401], ["Ga", 0.5, 0.8333, 0.4401], ["Ga", 0.5, 0.3333, 0.4401], ["Ga", 0.6667, 0.6667, 0.4401], ["Ga", 0.8333, 1.0, 0.4401], ["Ga", 0.6667, 0.1667, 0.4401], ["Ga", 0.8333, 0.5, 0.4401], ["Ga", 0.0, 0.8333, 0.4401], ["Ga", 1.0, 0.3333, 0.4401], ["N", 0.0, 0.5, 0.4262], ["N", 0.1667, 0.8333, 0.4262], ["N", 0.0, 0.0, 0.4262], ["N", 0.1667, 0.3333, 0.4262], ["N", 0.3333, 0.6667, 0.4262], ["N", 0.3333, 0.1667, 0.4262], ["N", 0.5, 0.5, 0.4262], ["N", 0.6667, 0.8333, 0.4262], ["N", 0.5, 0.0, 0.4262], ["N", 0.6667, 0.3333, 0.4262], ["N", 0.8333, 0.6667, 0.4262], ["N", 0.8333, 0.1667, 0.4262], ["Ga", 0.0, 0.5, 0.3837], ["Ga", 0.1667, 0.8333, 0.3837], ["Ga", 0.0, 0.0, 0.3837], ["Ga", 0.1667, 0.3333, 0.3837], ["Ga", 0.3333, 0.6667, 0.3837], ["Ga", 0.3333, 0.1667, 0.3837], ["Ga", 0.5, 0.5, 0.3837], ["Ga", 0.6667, 0.8333, 0.3837], ["Ga", 0.5, 0.0, 0.3837], ["Ga", 0.6667, 0.3333, 0.3837], ["Ga", 0.8333, 0.6667, 0.3837], ["Ga", 0.8333, 0.1667, 0.3837], ["N", 0.1667, 0.6667, 0.3698], ["N", 0.3333, 1.0, 0.3698], ["N", 0.1667, 0.1667, 0.3698], ["N", 0.3333, 0.5, 0.3698], ["N", 0.5, 0.8333, 0.3698], ["N", 0.5, 0.3333, 0.3698], ["N", 0.6667, 0.6667, 0.3698], ["N", 0.8333, 1.0, 0.3698], ["N", 0.6667, 0.1667, 0.3698], ["N", 0.8333, 0.5, 0.3698], ["N", 0.0, 0.8333, 0.3698], ["N", 1.0, 0.3333, 0.3698], ["H", 0.3333, 1.0, 0.3476], ["H", 0.1667, 0.1667, 0.3476], ["H", 0.3333, 0.5, 0.3476], ["H", 0.5, 0.8333, 0.3476], ["H", 0.6667, 0.6667, 0.3476], ["H", 0.6667, 0.1667, 0.3476], ["H", 0.8333, 0.5, 0.3476], ["H", 0.0, 0.8333, 0.3476], ["H", 1.0, 0.3333, 0.3476], ["Ga", 0.995, 0.4968, 0.9998], ["Ga", 0.1736, 0.8397, 0.9985], ["Ga", 0.9934, 0.9942, 0.0008], ["Ga", 0.1621, 0.3315, 0.9974], ["Ga", 0.331, 0.667, 0.0078], ["Ga", 0.3279, 0.167, 0.0004], ["Ga", 0.5002, 0.498, 0.9984], ["Ga", 0.6543, 0.8199, 0.9997], ["Ga", 0.5051, 0.0004, 0.9994], ["Ga", 0.6653, 0.33, 0.0018], ["Ga", 0.8267, 0.6593, 0.9997], ["Ga", 0.8316, 0.1658, 0.9993], ["N", 0.1634, 0.6671, 0.0136], ["N", 0.3373, 0.0039, 0.0135], ["N", 0.1598, 0.1659, 0.0136], ["N", 0.3309, 0.4972, 0.0118], ["N", 0.4967, 0.8323, 0.0155], ["N", 0.4957, 0.3314, 0.0139], ["N", 0.6628, 0.6606, 0.0144], ["N", 0.8245, 0.9922, 0.0128], ["N", 0.6679, 0.1656, 0.0147], ["N", 0.8319, 0.4977, 0.0148], ["N", 0.9989, 0.8286, 0.0124], ["N", 0.0007, 0.3329, 0.0133], ["Ga", 0.1642, 0.6669, 0.057], ["Ga", 0.3343, 0.0007, 0.056], ["Ga", 0.1658, 0.1668, 0.0562], ["Ga", 0.3332, 0.4973, 0.0566], ["Ga", 0.5017, 0.8354, 0.0577], ["Ga", 0.4995, 0.3331, 0.0563], ["Ga", 0.6664, 0.6659, 0.0564], ["Ga", 0.832, 0.9992, 0.0558], ["Ga", 0.6672, 0.1667, 0.0566], ["Ga", 0.8331, 0.4998, 0.0567], ["Ga", 0.9997, 0.8323, 0.0558], ["Ga", 0.0002, 0.333, 0.0559], ["N", 0.0, 0.5, 0.0703], ["N", 0.1667, 0.8333, 0.0703], ["N", 0.0, 0.0, 0.0703], ["N", 0.1667, 0.3333, 0.0703], ["N", 0.3333, 0.6667, 0.0703], ["N", 0.3333, 0.1667, 0.0703], ["N", 0.5, 0.5, 0.0703], ["N", 0.6667, 0.8333, 0.0703], ["N", 0.5, 0.0, 0.0703], ["N", 0.6667, 0.3333, 0.0703], ["N", 0.8333, 0.6667, 0.0703], ["N", 0.8333, 0.1667, 0.0703], ["Ga", 0.0, 0.5, 0.1128], ["Ga", 0.1667, 0.8333, 0.1128], ["Ga", 0.0, 0.0, 0.1128], ["Ga", 0.1667, 0.3333, 0.1128], ["Ga", 0.3333, 0.6667, 0.1128], ["Ga", 0.3333, 0.1667, 0.1128], ["Ga", 0.5, 0.5, 0.1128], ["Ga", 0.6667, 0.8333, 0.1128], ["Ga", 0.5, 0.0, 0.1128], ["Ga", 0.6667, 0.3333, 0.1128], ["Ga", 0.8333, 0.6667, 0.1128], ["Ga", 0.8333, 0.1667, 0.1128], ["N", 0.1667, 0.6667, 0.1267], ["N", 0.3333, 1.0, 0.1267], ["N", 0.1667, 0.1667, 0.1267], ["N", 0.3333, 0.5, 0.1267], ["N", 0.5, 0.8333, 0.1267], ["N", 0.5, 0.3333, 0.1267], ["N", 0.6667, 0.6667, 0.1267], ["N", 0.8333, 1.0, 0.1267], ["N", 0.6667, 0.1667, 0.1267], ["N", 0.8333, 0.5, 0.1267], ["N", 0.0, 0.8333, 0.1267], ["N", 1.0, 0.3333, 0.1267], ["Ga", 0.1667, 0.6667, 0.1692], ["Ga", 0.3333, 1.0, 0.1692], ["Ga", 0.1667, 0.1667, 0.1692], ["Ga", 0.3333, 0.5, 0.1692], ["Ga", 0.5, 0.8333, 0.1692], ["Ga", 0.5, 0.3333, 0.1692], ["Ga", 0.6667, 0.6667, 0.1692], ["Ga", 0.8333, 1.0, 0.1692], ["Ga", 0.6667, 0.1667, 0.1692], ["Ga", 0.8333, 0.5, 0.1692], ["Ga", 0.0, 0.8333, 0.1692], ["Ga", 1.0, 0.3333, 0.1692], ["N", 0.0, 0.5, 0.1831], ["N", 0.1667, 0.8333, 0.1831], ["N", 0.0, 0.0, 0.1831], ["N", 0.1667, 0.3333, 0.1831], ["N", 0.3333, 0.6667, 0.1831], ["N", 0.3333, 0.1667, 0.1831], ["N", 0.5, 0.5, 0.1831], ["N", 0.6667, 0.8333, 0.1831], ["N", 0.5, 0.0, 0.1831], ["N", 0.6667, 0.3333, 0.1831], ["N", 0.8333, 0.6667, 0.1831], ["N", 0.8333, 0.1667, 0.1831], ["Ga", 0.0, 0.5, 0.2256], ["Ga", 0.1667, 0.8333, 0.2256], ["Ga", 0.0, 0.0, 0.2256], ["Ga", 0.1667, 0.3333, 0.2256], ["Ga", 0.3333, 0.6667, 0.2256], ["Ga", 0.3333, 0.1667, 0.2256], ["Ga", 0.5, 0.5, 0.2256], ["Ga", 0.6667, 0.8333, 0.2256], ["Ga", 0.5, 0.0, 0.2256], ["Ga", 0.6667, 0.3333, 0.2256], ["Ga", 0.8333, 0.6667, 0.2256], ["Ga", 0.8333, 0.1667, 0.2256], ["N", 0.1667, 0.6667, 0.2395], ["N", 0.3333, 1.0, 0.2395], ["N", 0.1667, 0.1667, 0.2395], ["N", 0.3333, 0.5, 0.2395], ["N", 0.5, 0.8333, 0.2395], ["N", 0.5, 0.3333, 0.2395], ["N", 0.6667, 0.6667, 0.2395], ["N", 0.8333, 1.0, 0.2395], ["N", 0.6667, 0.1667, 0.2395], ["N", 0.8333, 0.5, 0.2395], ["N", 0.0, 0.8333, 0.2395], ["N", 1.0, 0.3333, 0.2395], ["H", 0.3333, 1.0, 0.2616], ["H", 0.1667, 0.1667, 0.2616], ["H", 0.3333, 0.5, 0.2616], ["H", 0.5, 0.8333, 0.2616], ["H", 0.6667, 0.6667, 0.2616], ["H", 0.6667, 0.1667, 0.2616], ["H", 0.8333, 0.5, 0.2616], ["H", 0.0, 0.8333, 0.2616], ["H", 1.0, 0.3333, 0.2616], ["La", 0.9882, 0.0105, 0.8697], ["O", 0.8521, 0.6997, 0.6463], ["O", 0.0027, 0.6643, 0.6974], ["O", 0.2952, 0.6591, 0.65], ["O", 0.9868, 0.1433, 0.912], ["La", 0.4855, 0.7532, 0.687], ["O", 0.6952, 0.5094, 0.8507], ["O", 0.1513, 0.5603, 0.9086], ["O", 0.3267, 0.6031, 0.8362], ["La", 0.0349, 0.2106, 0.6871], ["O", 0.4459, 0.4278, 0.8264], ["O", 0.8405, 0.2137, 0.7468], ["O", 0.6755, 0.836, 0.6479], ["O", 0.66, 0.088, 0.9016], ["Ta", 0.5821, 0.3882, 0.8066], ["O", 0.1691, 0.3294, 0.9548], ["O", 0.1282, 0.902, 0.7278], ["O", 0.5584, 0.0273, 0.7723], ["O", 0.5211, 0.4928, 0.6479], ["O", 0.2121, 0.3264, 0.7759], ["O", 0.0462, 0.6964, 0.7688], ["O", 0.4387, 0.8142, 0.8904], ["O", 0.7518, 0.2879, 0.6971], ["La", 0.375, 0.553, 0.9209], ["O", 0.9867, 0.7089, 0.8812], ["O", 0.6007, 0.5686, 0.9024], ["O", 0.5164, 0.2924, 0.9161], ["O", 0.8336, 0.8272, 0.9014], ["Ta", 0.3019, 0.0119, 0.828], ["La", 0.7617, 0.4956, 0.6779], ["Ta", 0.1444, 0.6746, 0.6706], ["La", 0.7619, 0.9633, 0.745], ["O", 0.2983, 0.3949, 0.8876], ["La", 0.4263, 0.2958, 0.8729], ["O", 0.6459, 0.9138, 0.8485], ["Ta", 0.7914, 0.6539, 0.8815], ["O", 0.2036, 0.856, 0.9589], ["O", 0.2406, 0.2048, 0.7003], ["La", 0.2489, 0.1587, 0.7522], ["O", 0.7529, 0.378, 0.802], ["La", 0.2006, 0.6745, 0.8645], ["O", 0.4111, 0.0797, 0.7282], ["La", 0.5981, 0.5766, 0.7405], ["O", 0.4384, 0.9348, 0.8275], ["O", 0.1658, 0.8246, 0.6484], ["La", 0.9142, 0.6409, 0.816], ["O", 0.6578, 0.3322, 0.9621], ["La", 0.653, 0.2506, 0.7435], ["O", 0.2832, 0.7741, 0.7007], ["La", 0.953, 0.3419, 0.9246], ["Ta", 0.5446, 0.987, 0.8711], ["O", 0.0988, 0.3995, 0.7231], ["O", 0.9673, 0.4804, 0.8429], ["O", 0.3564, 0.1959, 0.6498], ["O", 0.4753, 0.2076, 0.8252], ["La", 0.7335, 0.9594, 0.9344], ["Ta", 0.0355, 0.3019, 0.7569], ["O", 0.1538, 0.8251, 0.8328], ["Ta", 0.8743, 0.296, 0.8265], ["O", 0.7982, 0.511, 0.9103], ["O", 0.8657, 0.9725, 0.6977], ["La", 0.2897, 0.0234, 0.6839], ["Ta", 0.6421, 0.4605, 0.9374], ["O", 0.834, 0.7778, 0.8457], ["O", 0.5055, 0.334, 0.769], ["O", 0.015, 0.379, 0.7946], ["O", 0.5304, 0.3686, 0.7006], ["O", 0.3977, 0.0387, 0.8731], ["O", 0.5319, 0.9997, 0.9605], ["Ta", 0.6769, 0.1424, 0.6698], ["O", 0.9929, 0.9952, 0.9597], ["O", 0.0011, 0.512, 0.6506], ["O", 0.5528, 0.7592, 0.7338], ["O", 0.6042, 0.7775, 0.9616], ["O", 0.7253, 0.6916, 0.6947], ["O", 0.7909, 0.5312, 0.7333], ["O", 0.8447, 0.7893, 0.7506], ["O", 0.6774, 0.5856, 0.7946], ["O", 0.9783, 0.2337, 0.8481], ["Ta", 0.8256, 0.8401, 0.6681], ["O", 0.8472, 0.1718, 0.9598], ["La", 0.5795, 0.681, 0.8309], ["O", 0.4991, 0.0097, 0.6507], ["O", 0.8315, 0.1545, 0.6496], ["Ta", 0.1299, 0.1452, 0.9381], ["O", 0.1893, 0.082, 0.9064], ["O", 0.0217, 0.1305, 0.7437], ["O", 0.4977, 0.4832, 0.9579], ["O", 0.3966, 0.5139, 0.6997], ["La", 0.3222, 0.875, 0.7527], ["La", 0.2113, 0.3757, 0.8258], ["O", 0.9974, 0.5029, 0.9602], ["Ta", 0.9588, 0.7219, 0.7372], ["O", 0.8014, 0.6266, 0.96], ["La", 0.0174, 0.6934, 0.9336], ["O", 0.6309, 0.0111, 0.7], ["O", 0.2923, 0.1594, 0.9605], ["O", 0.9987, 0.9906, 0.6496], ["O", 0.2775, 0.0107, 0.7874], ["O", 0.6679, 0.2959, 0.6466], ["O", 0.2075, 0.339, 0.6521], ["La", 0.4056, 0.0558, 0.9328], ["O", 0.8169, 0.1198, 0.7995], ["Ta", 0.628, 0.9972, 0.8083], ["Ta", 0.3906, 0.3715, 0.6769], ["O", 0.6872, 0.1596, 0.8408], ["O", 0.2079, 0.1085, 0.8423], ["O", 0.6245, 0.8376, 0.7933]]}, "structure_after_r2scan": {"lattice_angstrom": [[9.567, 5.524, 0.0], [-9.567, 5.524, 0.0], [0.0, 0.0, 46.05]], "sites_fractional": [["Ga", 0.0007, 0.5015, 0.61], ["Ga", 0.1683, 0.836, 0.6073], ["Ga", 0.0083, 0.0047, 0.6096], ["Ga", 0.177, 0.3395, 0.6124], ["Ga", 0.3301, 0.6663, 0.6105], ["Ga", 0.3402, 0.1767, 0.6106], ["Ga", 0.5068, 0.5036, 0.6083], ["Ga", 0.6682, 0.8346, 0.6082], ["Ga", 0.5008, 0.0029, 0.61], ["Ga", 0.6654, 0.3303, 0.6074], ["Ga", 0.8374, 0.6743, 0.6071], ["Ga", 0.8377, 0.1684, 0.6085], ["N", 0.1663, 0.6677, 0.595], ["N", 0.3359, 0.0055, 0.5962], ["N", 0.1711, 0.1722, 0.5961], ["N", 0.338, 0.505, 0.5961], ["N", 0.4992, 0.834, 0.5966], ["N", 0.5036, 0.3363, 0.594], ["N", 0.6693, 0.6711, 0.594], ["N", 0.8382, 0.0017, 0.5958], ["N", 0.6698, 0.1648, 0.5945], ["N", 0.8344, 0.5022, 0.5959], ["N", 0.0056, 0.8395, 0.5941], ["N", 0.0065, 0.3367, 0.597], ["Ga", 0.1666, 0.6665, 0.5528], ["Ga", 0.3341, 0.0016, 0.5533], ["Ga", 0.1675, 0.1679, 0.5536], ["Ga", 0.3335, 0.5004, 0.5535], ["Ga", 0.4993, 0.8332, 0.5535], ["Ga", 0.4999, 0.3334, 0.5525], ["Ga", 0.6665, 0.6669, 0.5523], ["Ga", 0.8343, 0.0002, 0.5531], ["Ga", 0.6669, 0.1659, 0.5526], ["Ga", 0.8337, 0.5002, 0.5531], ["Ga", 0.0009, 0.8347, 0.5523], ["Ga", 0.0018, 0.3341, 0.5538], ["N", 0.0, 0.5, 0.539], ["N", 0.1667, 0.8333, 0.539], ["N", 0.0, 0.0, 0.539], ["N", 0.1667, 0.3333, 0.539], ["N", 0.3333, 0.6667, 0.539], ["N", 0.3333, 0.1667, 0.539], ["N", 0.5, 0.5, 0.539], ["N", 0.6667, 0.8333, 0.539], ["N", 0.5, 0.0, 0.539], ["N", 0.6667, 0.3333, 0.539], ["N", 0.8333, 0.6667, 0.539], ["N", 0.8333, 0.1667, 0.539], ["Ga", 0.0, 0.5, 0.4965], ["Ga", 0.1667, 0.8333, 0.4965], ["Ga", 0.0, 0.0, 0.4965], ["Ga", 0.1667, 0.3333, 0.4965], ["Ga", 0.3333, 0.6667, 0.4965], ["Ga", 0.3333, 0.1667, 0.4965], ["Ga", 0.5, 0.5, 0.4965], ["Ga", 0.6667, 0.8333, 0.4965], ["Ga", 0.5, 0.0, 0.4965], ["Ga", 0.6667, 0.3333, 0.4965], ["Ga", 0.8333, 0.6667, 0.4965], ["Ga", 0.8333, 0.1667, 0.4965], ["N", 0.1667, 0.6667, 0.4826], ["N", 0.3333, 1.0, 0.4826], ["N", 0.1667, 0.1667, 0.4826], ["N", 0.3333, 0.5, 0.4826], ["N", 0.5, 0.8333, 0.4826], ["N", 0.5, 0.3333, 0.4826], ["N", 0.6667, 0.6667, 0.4826], ["N", 0.8333, 1.0, 0.4826], ["N", 0.6667, 0.1667, 0.4826], ["N", 0.8333, 0.5, 0.4826], ["N", 0.0, 0.8333, 0.4826], ["N", 1.0, 0.3333, 0.4826], ["Ga", 0.1667, 0.6667, 0.4401], ["Ga", 0.3333, 1.0, 0.4401], ["Ga", 0.1667, 0.1667, 0.4401], ["Ga", 0.3333, 0.5, 0.4401], ["Ga", 0.5, 0.8333, 0.4401], ["Ga", 0.5, 0.3333, 0.4401], ["Ga", 0.6667, 0.6667, 0.4401], ["Ga", 0.8333, 1.0, 0.4401], ["Ga", 0.6667, 0.1667, 0.4401], ["Ga", 0.8333, 0.5, 0.4401], ["Ga", 0.0, 0.8333, 0.4401], ["Ga", 1.0, 0.3333, 0.4401], ["N", 0.0, 0.5, 0.4262], ["N", 0.1667, 0.8333, 0.4262], ["N", 0.0, 0.0, 0.4262], ["N", 0.1667, 0.3333, 0.4262], ["N", 0.3333, 0.6667, 0.4262], ["N", 0.3333, 0.1667, 0.4262], ["N", 0.5, 0.5, 0.4262], ["N", 0.6667, 0.8333, 0.4262], ["N", 0.5, 0.0, 0.4262], ["N", 0.6667, 0.3333, 0.4262], ["N", 0.8333, 0.6667, 0.4262], ["N", 0.8333, 0.1667, 0.4262], ["Ga", 0.0, 0.5, 0.3837], ["Ga", 0.1667, 0.8333, 0.3837], ["Ga", 0.0, 0.0, 0.3837], ["Ga", 0.1667, 0.3333, 0.3837], ["Ga", 0.3333, 0.6667, 0.3837], ["Ga", 0.3333, 0.1667, 0.3837], ["Ga", 0.5, 0.5, 0.3837], ["Ga", 0.6667, 0.8333, 0.3837], ["Ga", 0.5, 0.0, 0.3837], ["Ga", 0.6667, 0.3333, 0.3837], ["Ga", 0.8333, 0.6667, 0.3837], ["Ga", 0.8333, 0.1667, 0.3837], ["N", 0.1667, 0.6667, 0.3698], ["N", 0.3333, 1.0, 0.3698], ["N", 0.1667, 0.1667, 0.3698], ["N", 0.3333, 0.5, 0.3698], ["N", 0.5, 0.8333, 0.3698], ["N", 0.5, 0.3333, 0.3698], ["N", 0.6667, 0.6667, 0.3698], ["N", 0.8333, 1.0, 0.3698], ["N", 0.6667, 0.1667, 0.3698], ["N", 0.8333, 0.5, 0.3698], ["N", 0.0, 0.8333, 0.3698], ["N", 1.0, 0.3333, 0.3698], ["H", 0.3333, 1.0, 0.3476], ["H", 0.1667, 0.1667, 0.3476], ["H", 0.3333, 0.5, 0.3476], ["H", 0.5, 0.8333, 0.3476], ["H", 0.6667, 0.6667, 0.3476], ["H", 0.6667, 0.1667, 0.3476], ["H", 0.8333, 0.5, 0.3476], ["H", 0.0, 0.8333, 0.3476], ["H", 1.0, 0.3333, 0.3476], ["Ga", 0.9932, 0.4935, 0.999], ["Ga", 0.1712, 0.8385, 0.9987], ["Ga", 0.9949, 0.9971, 0.0001], ["Ga", 0.1607, 0.3303, 0.9975], ["Ga", 0.3317, 0.6684, 0.0073], ["Ga", 0.3272, 0.1675, 0.9997], ["Ga", 0.5, 0.4976, 0.9993], ["Ga", 0.6555, 0.8219, 0.9992], ["Ga", 0.503, 0.0002, 0.9988], ["Ga", 0.6651, 0.33, 0.0019], ["Ga", 0.8255, 0.6589, 0.9992], ["Ga", 0.8303, 0.1647, 0.9981], ["N", 0.1621, 0.6652, 0.0135], ["N", 0.3357, 0.0038, 0.0134], ["N", 0.1606, 0.1666, 0.014], ["N", 0.3302, 0.4976, 0.0122], ["N", 0.4973, 0.8334, 0.0154], ["N", 0.4954, 0.3307, 0.0142], ["N", 0.6629, 0.6616, 0.0144], ["N", 0.8254, 0.9934, 0.0127], ["N", 0.6673, 0.1648, 0.0144], ["N", 0.8321, 0.498, 0.0148], ["N", 0.9973, 0.8295, 0.0123], ["N", 0.9986, 0.3305, 0.0133], ["Ga", 0.1639, 0.6665, 0.0566], ["Ga", 0.3344, 0.001, 0.0557], ["Ga", 0.1658, 0.1667, 0.0561], ["Ga", 0.3328, 0.4975, 0.0564], ["Ga", 0.5018, 0.8356, 0.0573], ["Ga", 0.4993, 0.3326, 0.0562], ["Ga", 0.6668, 0.6663, 0.0562], ["Ga", 0.8321, 0.9994, 0.0554], ["Ga", 0.6672, 0.1663, 0.0562], ["Ga", 0.8333, 0.5001, 0.0564], ["Ga", 0.9993, 0.8325, 0.0554], ["Ga", 0.9996, 0.3324, 0.0556], ["N", 0.0, 0.5, 0.0703], ["N", 0.1667, 0.8333, 0.0703], ["N", 0.0, 0.0, 0.0703], ["N", 0.1667, 0.3333, 0.0703], ["N", 0.3333, 0.6667, 0.0703], ["N", 0.3333, 0.1667, 0.0703], ["N", 0.5, 0.5, 0.0703], ["N", 0.6667, 0.8333, 0.0703], ["N", 0.5, 0.0, 0.0703], ["N", 0.6667, 0.3333, 0.0703], ["N", 0.8333, 0.6667, 0.0703], ["N", 0.8333, 0.1667, 0.0703], ["Ga", 0.0, 0.5, 0.1128], ["Ga", 0.1667, 0.8333, 0.1128], ["Ga", 0.0, 0.0, 0.1128], ["Ga", 0.1667, 0.3333, 0.1128], ["Ga", 0.3333, 0.6667, 0.1128], ["Ga", 0.3333, 0.1667, 0.1128], ["Ga", 0.5, 0.5, 0.1128], ["Ga", 0.6667, 0.8333, 0.1128], ["Ga", 0.5, 0.0, 0.1128], ["Ga", 0.6667, 0.3333, 0.1128], ["Ga", 0.8333, 0.6667, 0.1128], ["Ga", 0.8333, 0.1667, 0.1128], ["N", 0.1667, 0.6667, 0.1267], ["N", 0.3333, 1.0, 0.1267], ["N", 0.1667, 0.1667, 0.1267], ["N", 0.3333, 0.5, 0.1267], ["N", 0.5, 0.8333, 0.1267], ["N", 0.5, 0.3333, 0.1267], ["N", 0.6667, 0.6667, 0.1267], ["N", 0.8333, 1.0, 0.1267], ["N", 0.6667, 0.1667, 0.1267], ["N", 0.8333, 0.5, 0.1267], ["N", 0.0, 0.8333, 0.1267], ["N", 1.0, 0.3333, 0.1267], ["Ga", 0.1667, 0.6667, 0.1692], ["Ga", 0.3333, 1.0, 0.1692], ["Ga", 0.1667, 0.1667, 0.1692], ["Ga", 0.3333, 0.5, 0.1692], ["Ga", 0.5, 0.8333, 0.1692], ["Ga", 0.5, 0.3333, 0.1692], ["Ga", 0.6667, 0.6667, 0.1692], ["Ga", 0.8333, 1.0, 0.1692], ["Ga", 0.6667, 0.1667, 0.1692], ["Ga", 0.8333, 0.5, 0.1692], ["Ga", 0.0, 0.8333, 0.1692], ["Ga", 1.0, 0.3333, 0.1692], ["N", 0.0, 0.5, 0.1831], ["N", 0.1667, 0.8333, 0.1831], ["N", 0.0, 0.0, 0.1831], ["N", 0.1667, 0.3333, 0.1831], ["N", 0.3333, 0.6667, 0.1831], ["N", 0.3333, 0.1667, 0.1831], ["N", 0.5, 0.5, 0.1831], ["N", 0.6667, 0.8333, 0.1831], ["N", 0.5, 0.0, 0.1831], ["N", 0.6667, 0.3333, 0.1831], ["N", 0.8333, 0.6667, 0.1831], ["N", 0.8333, 0.1667, 0.1831], ["Ga", 0.0, 0.5, 0.2256], ["Ga", 0.1667, 0.8333, 0.2256], ["Ga", 0.0, 0.0, 0.2256], ["Ga", 0.1667, 0.3333, 0.2256], ["Ga", 0.3333, 0.6667, 0.2256], ["Ga", 0.3333, 0.1667, 0.2256], ["Ga", 0.5, 0.5, 0.2256], ["Ga", 0.6667, 0.8333, 0.2256], ["Ga", 0.5, 0.0, 0.2256], ["Ga", 0.6667, 0.3333, 0.2256], ["Ga", 0.8333, 0.6667, 0.2256], ["Ga", 0.8333, 0.1667, 0.2256], ["N", 0.1667, 0.6667, 0.2395], ["N", 0.3333, 1.0, 0.2395], ["N", 0.1667, 0.1667, 0.2395], ["N", 0.3333, 0.5, 0.2395], ["N", 0.5, 0.8333, 0.2395], ["N", 0.5, 0.3333, 0.2395], ["N", 0.6667, 0.6667, 0.2395], ["N", 0.8333, 1.0, 0.2395], ["N", 0.6667, 0.1667, 0.2395], ["N", 0.8333, 0.5, 0.2395], ["N", 0.0, 0.8333, 0.2395], ["N", 1.0, 0.3333, 0.2395], ["H", 0.3333, 1.0, 0.2616], ["H", 0.1667, 0.1667, 0.2616], ["H", 0.3333, 0.5, 0.2616], ["H", 0.5, 0.8333, 0.2616], ["H", 0.6667, 0.6667, 0.2616], ["H", 0.6667, 0.1667, 0.2616], ["H", 0.8333, 0.5, 0.2616], ["H", 0.0, 0.8333, 0.2616], ["H", 1.0, 0.3333, 0.2616], ["La", 0.9996, 0.9703, 0.8719], ["O", 0.8454, 0.7103, 0.6459], ["O", 0.004, 0.6633, 0.6975], ["O", 0.2988, 0.6703, 0.6503], ["O", 0.9819, 0.132, 0.9104], ["La", 0.4901, 0.7878, 0.6864], ["O", 0.6616, 0.5078, 0.85], ["O", 0.1228, 0.5598, 0.9058], ["O", 0.3046, 0.6017, 0.8405], ["La", 0.035, 0.2391, 0.6884], ["O", 0.4255, 0.4426, 0.8259], ["O", 0.8336, 0.2374, 0.7486], ["O", 0.6793, 0.8385, 0.6491], ["O", 0.6546, 0.1046, 0.9005], ["Ta", 0.562, 0.4062, 0.8053], ["O", 0.1673, 0.3325, 0.9558], ["O", 0.1048, 0.9224, 0.7221], ["O", 0.5518, 0.0473, 0.7715], ["O", 0.5277, 0.5021, 0.6475], ["O", 0.196, 0.3406, 0.7768], ["O", 0.0524, 0.7232, 0.7644], ["O", 0.4054, 0.8528, 0.891], ["O", 0.766, 0.3086, 0.6963], ["La", 0.3575, 0.5348, 0.9251], ["O", 0.9675, 0.7431, 0.8864], ["O", 0.5724, 0.5488, 0.9027], ["O", 0.5099, 0.2849, 0.917], ["O", 0.7706, 0.8133, 0.8964], ["Ta", 0.2883, 0.0348, 0.8269], ["La", 0.7672, 0.5099, 0.6779], ["Ta", 0.1448, 0.6812, 0.6712], ["La", 0.7595, 0.9861, 0.7465], ["O", 0.2689, 0.3517, 0.8985], ["La", 0.4334, 0.3159, 0.8731], ["O", 0.615, 0.9244, 0.8478], ["Ta", 0.763, 0.6476, 0.8811], ["O", 0.1941, 0.8467, 0.9594], ["O", 0.2409, 0.229, 0.7002], ["La", 0.2383, 0.1772, 0.752], ["O", 0.7338, 0.3997, 0.7996], ["La", 0.1787, 0.6843, 0.8631], ["O", 0.3924, 0.093, 0.7286], ["La", 0.5964, 0.5928, 0.7404], ["O", 0.4186, 0.9546, 0.8254], ["O", 0.1625, 0.8292, 0.6485], ["La", 0.8955, 0.6695, 0.8086], ["O", 0.6585, 0.3327, 0.9626], ["La", 0.6418, 0.2676, 0.7423], ["O", 0.2843, 0.7942, 0.7006], ["La", 0.9417, 0.3291, 0.9212], ["Ta", 0.5319, 0.0148, 0.87], ["O", 0.0952, 0.4289, 0.7234], ["O", 0.9427, 0.5241, 0.8388], ["O", 0.3558, 0.2071, 0.6498], ["O", 0.4581, 0.2241, 0.8215], ["La", 0.715, 0.9574, 0.9316], ["Ta", 0.0288, 0.3288, 0.7571], ["O", 0.1279, 0.859, 0.8368], ["Ta", 0.8598, 0.3312, 0.826], ["O", 0.7824, 0.5109, 0.9081], ["O", 0.8528, 0.9989, 0.6958], ["La", 0.275, 0.0327, 0.6837], ["Ta", 0.633, 0.4517, 0.9376], ["O", 0.8183, 0.7717, 0.8439], ["O", 0.4893, 0.3548, 0.7668], ["O", 0.006, 0.4013, 0.7953], ["O", 0.534, 0.3831, 0.7002], ["O", 0.3936, 0.0768, 0.8702], ["O", 0.5201, 0.9932, 0.96], ["Ta", 0.6804, 0.16, 0.6697], ["O", 0.9974, 0.0097, 0.9597], ["O", 0.0031, 0.5182, 0.6503], ["O", 0.5671, 0.7822, 0.7315], ["O", 0.603, 0.7796, 0.9615], ["O", 0.7925, 0.7315, 0.6997], ["O", 0.7849, 0.5438, 0.7347], ["O", 0.8473, 0.8059, 0.756], ["O", 0.6527, 0.6046, 0.7934], ["O", 0.9659, 0.2971, 0.8523], ["Ta", 0.8409, 0.8635, 0.6693], ["O", 0.8379, 0.1663, 0.9586], ["La", 0.5601, 0.6962, 0.8307], ["O", 0.5071, 0.013, 0.6502], ["O", 0.8332, 0.1654, 0.6498], ["Ta", 0.1316, 0.1501, 0.9359], ["O", 0.1749, 0.0476, 0.9091], ["O", 0.0145, 0.158, 0.7419], ["O", 0.4947, 0.4792, 0.9593], ["O", 0.4084, 0.5384, 0.6981], ["La", 0.3125, 0.8913, 0.753], ["La", 0.186, 0.3692, 0.8274], ["O", 0.9904, 0.4881, 0.9596], ["Ta", 0.9485, 0.7423, 0.7344], ["O", 0.7973, 0.6231, 0.9598], ["La", 0.0108, 0.6796, 0.9336], ["O", 0.6186, 0.0369, 0.702], ["O", 0.2909, 0.1611, 0.9602], ["O", 0.0125, 0.0015, 0.6505], ["O", 0.2515, 0.0199, 0.7864], ["O", 0.6628, 0.3028, 0.6466], ["O", 0.2093, 0.354, 0.652], ["La", 0.387, 0.0424, 0.9313], ["O", 0.8091, 0.143, 0.8019], ["Ta", 0.6178, 0.0194, 0.8083], ["Ta", 0.3938, 0.3884, 0.6768], ["O", 0.6713, 0.1828, 0.8401], ["O", 0.1994, 0.1389, 0.8417], ["O", 0.6166, 0.86, 0.7933]]}, "definitions": "The barrier for holes is the channel's valence edge less the insulator's, and that for electrons is the insulator's conduction edge less the channel's. By our own rule, the glass's valence edge passes over one filled level for every 20 anions, which in oxides usually puts it 0.2 to 0.7 eV under the highest, and with nitrogen can put it further. Its conduction edge passes over up to as many empty levels that are spread over fewer than ten atoms.", "run_times": ["r²SCAN and HSE06 on the channel's crystal (4 atoms): 11 s on 16 vCPUs (Intel Xeon).", "melt, quench and vibrations of the glass with PET-MAD, 6 runs (93 atoms): 707 to 1,874 s each on 4 vCPUs (AMD EPYC, Intel Xeon).", "r²SCAN relaxation of the glass in the DFT code, 6 runs (93 atoms): 169 to 746 s each on 16 vCPUs (AMD EPYC, Intel Xeon).", "levels of the glass in the DFT code, once with HSE06 and twice with dielectric-dependent PBE0, 6 runs (93 atoms): 213 to 417 s each on 16 vCPUs (AMD EPYC, Intel Xeon).", "melt and quench of the insulator on the channel with PET-MAD, 10 runs (276 atoms): 1,162 to 3,783 s each on 16 vCPUs (AMD EPYC, Intel Xeon).", "r²SCAN relaxation of the stack in the DFT code, 10 runs (366 atoms): 455 to 1,833 s each on 16 vCPUs (AMD EPYC, Intel Xeon)."]}